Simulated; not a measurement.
{"formula": "Y3Au3Bi4", "space_group": "I-43d", "property": "point defect", "of": {"defect": "Bi vacancy"}, "method": {"name": "DD-RSH-CAM supercell at one k-point, with the atoms held where r²SCAN+rVV10 left them after a search in PBEsol, and corrected for its size", "program": "VASP 6.6.1, with our DFT code for the band gap and the permittivities, and pydefect 0.10.1 for the correction", "known_error": "Seven anion vacancies' levels were 0.2 eV from measured ones on average."}, "notes": ["Charges from +3 to −3 were calculated, in a supercell of 60 atoms whose images lie 10.1 Å apart. There, at one mean-value k-point, away from Γ, VASP relaxed 16 defect structures with PBEsol, and then, with r²SCAN+rVV10, the best at each charge that the defect held. A relaxation stops, often at its first step in the second functional, once it is predicted to gain under 4 meV more in the first or 8 meV in the second, and that gain is counted. One that runs out of steps may have up to 50 meV left. The size correction (after Kumagai and Oba) uses a static permittivity of 38.", "The remaining notes are on the crystal's structure and ground state.", "Without spin–orbit coupling, the gap in r²SCAN+rVV10 of a compound of Pb, Bi or Po can be far wider than the real one, as it is in PbTe and Bi₂Te₃.", "With spin–orbit coupling a gap in r²SCAN+rVV10 is usually too narrow, so it needn't be nearer the real one than the gap without."], "caution": "Some of these results are doubtful; see the notes after them.", "structure": {"cell": {"a": 10.061}, "sites": [["Y", "12a", 0.375, 0, 0.25], ["Au", "12b", 0.875, 0, 0.25], ["Bi", "16c", 0.0904, 0.0904, 0.0904]], "relaxed_in": "r²SCAN+rVV10", "starting_structure": "a calculated one from the Alexandria database"}, "values": {"host_band_gap_eV": 0.6, "stable_charges": null, "transition_levels": [{"charges": "+3/+1", "above_valence_band_eV": null, "below_conduction_band_eV": null}, {"charges": "+1/0", "above_valence_band_eV": null, "below_conduction_band_eV": null}, {"charges": "0/-1", "above_valence_band_eV": null, "below_conduction_band_eV": null}]}, "ground_state": {"method": "r²SCAN+rVV10", "program": "our DFT code", "energy_above_hull_meV_per_atom": 0, "magnetic_order": "none"}, "notes_on_the_results": {"notes": ["VASP then ran DD-RSH-CAM on six of the defect's structures and on the perfect cell, with the atoms held. Those are the states that were stable in r²SCAN or might become so, and the hybrid hasn't tested any other charge. The valence-band top is the perfect cell's highest level, moved by r²SCAN's step from its k-point to the true top, and the gap of 0.6 eV is DD-RSH-CAM's by our DFT code. These values leave out spin–orbit coupling, which narrows the ground state's gap by 0.18 eV. DD-RSH-CAM's share of exact exchange falls from 100% at short range to 3% at long range, which is the inverse of the crystal's electronic permittivity, and is half way between at 0.4 Å. Where a band edge is made of d levels whose shell isn't full, DD-RSH-CAM's gap can be far too wide: by 1 to 3 eV in the monoxides from MnO to NiO (Liu et al., 2020, J. Phys.: Condens. Matter 32, 015502). In our tests it is 0.7 eV too wide in TiO₂, whose shell is empty, and in LiCoO₂, whose cobalt has no moment, it is 6.5 eV where HSE06 gives 4.2.", "As the Fermi level rises through the gap, the defect's charge seems to go from +3 to +1, then 0, then −1. (+3/+1) isn't settled: at a charge of +2, not every starting structure settled in the search for a distortion that traps its electron. Whatever that state's energy, the charges +3 and +1 cross 0.03 eV above the valence-band top and 0.57 eV below the conduction-band bottom. The charge of +1 may not be stable at all, since the state at a charge of +2 may lie lower. (+1/0) isn't settled, and came out 0.45 eV above the valence-band top and 0.15 eV below the conduction-band bottom. (0/−1) isn't settled, and came out 0.51 eV above the valence-band top and 0.09 eV below the conduction-band bottom.", "Counting from the valence-band top, the study from r²SCAN+rVV10's energies, in HSE06's gap of 0.7 eV, has (+1/0) at 0.48 eV; (0/−1) at 0.55 eV. That puts (+1/0) 0.27 eV and (0/−1) 0.19 eV below HSE06's conduction-band bottom.", "At a charge of +3, its 3 nearest Au (at first 2.85 Å away) move by under 0.05 Å on average, and its 3 nearest Y (at first 3.41 Å away) move about 0.1 Å outwards. At a charge of +1, its 3 nearest Au (at first 2.85 Å away) move about 0.15 Å inwards, and its 3 nearest Y (at first 3.41 Å away) move about 0.1 Å outwards. At a charge of 0, with one unpaired electron and 41% of the atoms' spin on four Y, one Au and one Bi, its 3 nearest Au (at first 2.85 Å away) move about 0.15 Å inwards, and its 3 nearest Y (at first 3.41 Å away) move about 0.05 Å outwards. At a charge of −1, its 3 nearest Au (at first 2.85 Å away) move about 0.15 Å inwards, and its 3 nearest Y (at first 3.41 Å away) move about 0.05 Å outwards.", "At a charge of +3 a carrier has a wide orbital, which in so small a cell gains up to 0.06 eV too much by exchange with itself, so it may be bound that much less.", "Not every starting structure settled in the search for a distortion that traps an electron at a charge of +3, so a lower state at a charge of +2 may have been missed.", "In r²SCAN another spin lay about as low at a charge of −1. The hybrid wasn't run with that spin, so such a charge may be more stable than it seems here.", "The remaining notes are on the crystal's structure and ground state.", "The ground state's band edges weren't searched for again with spin–orbit coupling, so its gap with that may be too wide."]}, "run_times": {"this_property": ["Our DFT code, r²SCAN DFPT permittivity and Born charges with their ground state (20 atoms, 5×5×5 k-mesh, further k-points of its own for the field's response): 95 s on 16 vCPUs (AMD EPYC).", "Our DFT code, RPA@r²SCAN dielectric matrix at one q-point with its ground state (20 atoms, 1 k-point, 2,124 empty bands, 100 eV screening cutoff): 71 s on 16 vCPUs (AMD EPYC).", "Our DFT code, DD-RSH-CAM single point (20 atoms, 3×3×3 k-mesh): 2.2 min on 16 vCPUs (AMD EPYC).", "Our DFT code, DD-RSH-CAM's screened stand-in single point with band energies (20 atoms, 3×3×3 k-mesh, bands at 3 k-points): 3.3 min on 16 vCPUs (AMD EPYC).", "Our DFT code, r²SCAN single point, 2 runs (20 atoms): 17 s (3×3×3 k-mesh) and 31 s (5×5×5 k-mesh) on 4 vCPUs (AMD EPYC).", "Our DFT code, r²SCAN single point with band energies, 3 runs (20 atoms, 4×4×4 k-mesh): from 13 s (bands at 20 k-points) to 18 s (bands at 19 k-points) on 16 vCPUs (AMD EPYC), summing to 47 s.", "Our DFT code, r²SCAN single point with band energies (20 atoms, 32 k-points, bands at 4 k-points): 23 s on 4 vCPUs (AMD EPYC).", "Our DFT code, HSE06 single point with band energies (20 atoms, 3×3×3 k-mesh, bands at 3 k-points): 2.8 min on 16 vCPUs (AMD EPYC).", "Our DFT code, r²SCAN DFPT Γ-point phonons, permittivity and Born charges with their ground state (20 atoms, 5×5×5 k-mesh, further k-points of its own for the field's response): 4.3 min on 16 vCPUs (AMD EPYC).", "pydefect, finite-size charge corrections, 26 runs: 1 to 3 s each on 4 vCPUs, summing to 54 s.", "Its runs, timed or not, include those on the perfect crystal, and the semilocal search for the defect's structures."]}}